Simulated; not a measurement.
{"formula": "VN", "space_group": "I4/mmm", "property": "the elastic constants, and the bulk, shear and Young's moduli", "method": {"name": "small strains, starting from the crystal as relaxed in PBE+U (U = 2.4 eV on V)", "program": "our DFT code", "run_in": "PBE+U", "as_run": ["Our DFT code strained the relaxed crystal, in PBE+U."], "by_quantity": ["elastic constant C₁₁, elastic constant C₁₂, elastic constant C₁₃, elastic constant C₃₃, elastic constant C₄₄, elastic constant C₆₆: PBE+U; in the listed cell's axes, as a mean over any domains of the calculated I4/mmm structure"], "in_general": "The cell is strained slightly along each independent direction, its atoms are relaxed, and the elastic constants are read from the stresses, in the ground state's own method and magnetic order. The moduli are Hill's means for a dense polycrystal at 0 K. They say how a perfect crystal gives at first, and nothing of when it yields or breaks. Our DFT code, VASP or ABINIT gives the forces and stresses, and our own scripts fit the constants to them. Outside our DFT code they also relax the atoms, and they correct VASP's stress for its cutoff."}, "notes": ["Our DFT code strained the relaxed crystal, in PBE+U."], "structure": {"cell": {"a": 2.941, "c": 4.376}, "sites": [["V", "2a", 0, 0, 0], ["N", "2b", 0, 0, 0.5]], "relaxed_in": "PBE+U (U = 2.4 eV on V)", "starting_structure": "a measured one from the Crystallography Open Database"}, "values": {"bulk_modulus_in_GPa": 220, "shear_modulus_in_GPa": 142, "Young's_modulus_in_GPa": 350}, "notes_on_the_results": {"notes": ["Elastic constants in GPa (atoms relaxed under strains of about 2%, x along a and y in the plane of a and b): C₁₁ = 549, C₁₂ = 150, C₁₃ = 46.2, C₃₃ = 435, C₄₄ = 102, C₆₆ = 120.", "A polycrystal, by Hill's mean: bulk modulus 220 GPa, shear modulus 142 GPa, Young's modulus 350 GPa, Poisson's ratio 0.24."]}, "run_times": {"this_calculation": ["Our DFT code, PBE+U relaxation in a fixed cell for the elastic constants, 5 runs (4 atoms, 10,625 k-points, spin-polarised, 1 step): 6 to 26 s each on 16 vCPUs (AMD EPYC), summing to 78 s."]}}